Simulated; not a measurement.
{"formula": "Cs2RbYF6", "space_group": "Fm-3m", "property": "band gap", "method": {"name": "HSE06, without phonons or spin–orbit coupling, but for the values that name the coupling", "program": "dft"}, "notes": ["The remaining notes are on the crystal's structure and ground state.", "A real form can lie above another if it is made at high pressure or temperature. DFT can also misrank two forms, as r²SCAN puts rutile above anatase, and hcp Co above bcc."], "caution": "The crystal's structure or ground state is in some doubt; see the notes after the results.", "values": {"band_gap_eV": 8.42, "gap_type": "indirect, but nearly direct", "valence_top_at": "X", "conduction_bottom_at": "Γ", "least_direct_gap_eV": 8.44, "least_direct_gap_at": "Γ", "band_gap_with_spin_orbit_eV": 8.38}, "structure": {"cell": {"a": 9.652}, "sites": [["Cs", "8c", 0.25, 0.25, 0.25], ["Rb", "4a", 0, 0, 0], ["Y", "4b", 0.5, 0.5, 0.5], ["F", "24e", 0.2758, 0, 0]], "relaxed_in": "r²SCAN", "starting_structure": "a measured one from the Crystallography Open Database"}, "ground_state": {"method": "r²SCAN", "program": "dft", "energy_above_hull_meV_per_atom": 11, "band_gap_eV": 7.22, "magnetic_order": "none"}, "notes_on_the_results": {"notes": ["The gap with spin–orbit coupling is HSE06's, less the 0.04 eV that the coupling takes from the gap in r²SCAN on this structure.", "The remaining notes are on the crystal's structure and ground state.", "The crystal lies 11 meV per atom above another structure of this formula, one from Alexandria in space group P-1."], "on_the_method": {"known_error": "In our tests on 19 halides to which it gave over 6 eV, HSE06 was 2 eV narrower than the measured gap on average."}}, "run_times": {"this_property": ["HSE06 single point with band energies (10 atoms, 3×3×3 k-mesh, bands at 3 k-points): 9 s on 16 vCPUs (AMD EPYC).", "r²SCAN+SOC single point with band energies (10 atoms, 4×4×4 k-mesh, with a search for the band edges over many further k-points): 5 s on 16 vCPUs (Intel Xeon).", "Together these used 3.7 vCPU-minutes.", "Of these, the runs added for a study of the band edges with spin–orbit coupling (methods run: r²SCAN+SOC) used 80 vCPU-seconds.", "A calculation may also rest on runs that weren't added for it."]}}